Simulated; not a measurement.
{"formula": "BaRh2F12", "space_group": "P-1", "property": "effective masses", "method": {"name": "r²SCAN+rVV10 without spin–orbit coupling or phonons, as the bare bands' conductivity masses, averaged over each edge's carriers at 300 K", "program": "The DFT code and BoltzTraP2 26.3.1"}, "notes": ["A carrier's mass is the harmonic mean over directions.", "The distance to the next band is the least at one k-point, among the states within 0.1 eV of the edge.", "The moments are held in their order, which a real crystal may have lost at 300 K. Another order, even of nearly the same energy, can halve or double a heavy mass.", "Values are capped at 50 mₑ. A heavier mass is only rough, and the interpolation's noise can make it far too light.", "The remaining notes are on the crystal's structure and ground state.", "Without a U, the gap in r²SCAN+rVV10 of a compound with moments on an open d shell can be several times too narrow.", "r²SCAN+rVV10 can choose the wrong magnetic order, or give one to a crystal that really has none."], "caution": "Some of these results are doubtful; see the notes after them.", "structure": {"cell": {"a": 4.837, "b": 4.894, "c": 8.733, "alpha": 92.15, "beta": 101.95, "gamma": 97.28}, "sites": [["Ba", "1a", 0, 0, 0], ["Rh", "2i", 0.3125, 0.3946, 0.7238], ["F", "2i", 0.0444, 0.8254, 0.3061], ["F", "2i", 0.1541, 0.6783, 0.6216], ["F", "2i", 0.2242, 0.5344, 0.9108], ["F", "2i", 0.3326, 0.3762, 0.225], ["F", "2i", 0.3949, 0.2375, 0.5521], ["F", "2i", 0.4629, 0.1116, 0.8507]], "relaxed_in": "r²SCAN+rVV10", "starting_structure": "a calculated one from the Open Quantum Materials Database"}, "values": {"electron_mass_mₑ": 21, "electron_masses_by_direction_mₑ": {"at 18° from [110]": 11, "at 19° from [1−10]": 19, "normal to the ab plane": "over 50"}, "electron_mass_within_layers_mₑ": 14, "electron_density_of_states_mass_mₑ": 15, "effective_density_of_conduction_states_at_300_K_per_cm3": 1.5e+21, "distance_to_the_next_conduction_band_of_its_spin_eV": 0.01, "hole_mass_mₑ": 28, "hole_masses_by_direction_mₑ": {"at 11° from a": 14, "at 4° from b": 29, "normal to the ab plane": "over 50"}, "hole_mass_within_layers_mₑ": 18, "hole_density_of_states_mass_mₑ": 17, "effective_density_of_valence_states_at_300_K_per_cm3": 1.7e+21, "distance_to_the_next_valence_band_of_its_spin_eV": 0.0}, "ground_state": {"method": "r²SCAN+rVV10", "program": "dft", "energy_above_hull_meV_per_atom": 0, "magnetic_order": "antiferromagnetic", "kind_of_order_is_decided_in_this_method": false}, "notes_on_the_results": {"notes": ["Electrons: 11.2 mₑ at 18° from [110], 19.1 at 19° from [1−10] and over 71000 normal to the ab plane, with a harmonic mean of 21.2. Within the layers the mass runs from 11.2 mₑ at 18° from [110] to 19.1 at 19° from [1−10], with a harmonic mean of 14.1. Their density-of-states mass, with all bands and valleys, is 15.2 mₑ. At the edge's own wavevector, the next band of its spin lies 0.12 eV higher. Among the states within 0.1 eV of the edge, that vertical distance falls to about 0.01 eV.", "Holes: 13.5 mₑ at 11° from a, 29.1 at 4° from b and 76000 normal to the ab plane, with a harmonic mean of 27.6. Within the layers the mass runs from 13.5 mₑ at 11° from a to 29.1 at 4° from b, with a harmonic mean of 18.4. Their density-of-states mass, with all bands and valleys, is 16.6 mₑ. At the edge's own wavevector, the next band of its spin lies 0.03 eV lower. Among the states within 0.1 eV of the edge, that vertical distance falls to zero.", "The gap of these bands, 0.30 eV, is well under HSE06's, 2.02, so their edges may be other states than the real ones, or have other shapes.", "The magnetic cell is twice as large as the crystal's primitive cell. That folds the bands, so the next band can be the same one, brought from another wavevector.", "The remaining notes are on the crystal's structure and ground state.", "The crystal's relaxation began in space group P1 with 15 atoms in the primitive cell, and ended within 0.03 Å of the higher symmetry of space group P-1.", "The magnetic order is undecided, since the lowest states are too close to rank with confidence.", "The ground state leaves out spin–orbit coupling, which is strong on Rh, and can change or remove the moments, and with them the order and any gap."], "on_the_method": {"known_error": "We have no test on magnets or on bands as narrow as its electrons' and holes', whose masses depend strongly on the functional, and whose real carriers often hop as small polarons."}}, "run_times": {"this_property": ["r²SCAN+rVV10 single point with band energies, 5 runs (30 atoms, 96 k-points, spin-polarised): from 61 s (bands at 2 k-points) to 4.0 min (bands at 320 k-points) on 16 vCPUs (AMD EPYC), summing to 13 min.", "BoltzTraP2, band interpolation and Boltzmann transport (30 atoms, 14 bands, 214 irreducible k-points): 5 s on 4 vCPUs (AMD EPYC).", "Together these used 3.6 vCPU-hours."]}}